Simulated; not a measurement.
{"title": "Zn dissolved in β-Ta", "series": ["Guests in β-Ta, between the sites", "Guests in β-Ta, on the host's site", "Zn in elemental metals, between the sites", "Zn in elemental metals, on the host's site"], "method": "Plane-wave PAW DFT in our DFT code, in a neutral periodic cell of the ideal crystal, of fixed size, at 0 K, with no zero-point energy or spin–orbit coupling. The learned potential PET-OMat-S 1.0 proposed starting structures, and gives none of the values. r²SCAN relaxed them with quicker settings: a 2×2×2 k-mesh, a smearing of 0.2 eV, coarser grids, larger cores for a host's late metals, and plane waves that fade out around 390 eV. r²SCAN's energies are single points at those structures, on a 5×5×5 mesh (interpolated from a coarser one) with that cutoff at 390 eV and a search for lower electronic and magnetic states, and are extrapolated from a smearing of 0.1 eV to none. PBEsol, RPBE and optB86b-vdW gave single points on the coarse mesh, with spin only where r²SCAN has moments and with those structures stretched to each one's own lattice, and take r²SCAN's correction for the mesh. Tantalum has 13 valence electrons.", "definitions": "A solution energy is that of putting one guest atom in the crystal, and is positive where that costs energy. The guest comes from hexagonal close-packed Zn. A removed host atom joins the host. A relaxation volume is by how much the defect would swell the crystal at a fixed shape (which the bulk modulus also assumes), from the cell's pressure. The strain energy is roughly what that swelling would take off the solution energy, and hasn't been taken off. A route's highest saddle includes the making of any vacancy, and so is its activation energy in equilibrium, along its easiest direction. Routes and sites that aren't listed aren't compared, and may be lower.", "known_errors": "These solution energies haven't been checked against measurements. Fast diffusers' activation energies in Ti and Zr were on average 24% off the measured ones. That misses our mark for the values. In tests, a final mesh 1.6 times as dense moved 9 solution energies by 0.03 eV on average (0.9% of their size, and 0.06 eV at most). Cells of twice the size moved 15 solution energies by 0.05 eV on average (1.4% of their size, and 0.19 eV at most). VASP in our DFT code's place moved 9 solution energies by 0.01 eV on average (0.3% of their size, and 0.03 eV at most).", "host": {"name": "β-Ta", "structure": "σ type (the β phase)", "space_group": "P4_2/mnm (136)", "r²SCAN lattice constants, Å": [10.209, 10.209, 5.304], "r²SCAN bulk modulus, GPa": 203, "supercell": "120 sites, at least 14.44 Å from their images"}, "sites": {"on the Ta site": {"solution energy, eV": {"r²SCAN": -0.01, "PBEsol": -0.05, "RPBE": 0.11, "optB86b-vdW": -0.02}, "agreement": "r²SCAN, PBEsol, RPBE and optB86b-vdW put it from -0.05 to 0.11 eV, and differ on its sign.", "in r²SCAN": {"guest's nearest atoms' distances, Å": {"Ta": [2.71, 2.76, 2.81, 2.84, 2.84, 2.84, 2.97, 2.97, 2.98, 2.98, 3.16, 3.16]}, "guest's Bader charge, e": -0.77, "guest's Bader volume, Å³": 16.2, "guest's moment, μB": 0.0, "relaxation volume, Å³": -5.8, "those distances in the perfect crystal, Å": {"Ta": [2.75, 2.79, 2.86, 2.89, 2.9, 2.9, 2.95, 2.95, 2.98, 2.98, 3.12, 3.12]}, "guest's distance from the site, Å": 0.02, "largest move of a host atom, Å": 0.06, "strain energy of the fixed cell, eV": 0.01, "atoms around the guest (x y z from it, Å)": "Ta 0.67 -2.63 0.00; Ta -1.95 -1.96 0.00; Ta -0.62 2.74 0.00; Ta 0.31 1.09 -2.61; Ta 0.31 1.09 2.61; Ta 1.96 2.06 0.00; Ta -2.60 0.61 -1.30; Ta -2.60 0.61 1.30; Ta 2.56 -0.80 -1.31; Ta 2.56 -0.81 1.31; Ta -0.40 -1.61 2.68; Ta -0.40 -1.61 -2.68", "each Wyckoff site's energy over the lowest, with the quicker settings, eV": [["2a", 0.33], ["4f", 1.86], ["8i", 0.9], ["8i", 0.0], ["8j", 0.84]]}}, "added, as an interstitial": {"solution energy, eV": {"r²SCAN": 2.79, "PBEsol": 2.81, "RPBE": 2.85, "optB86b-vdW": 2.77}, "agreement": "r²SCAN, PBEsol, RPBE and optB86b-vdW put it from 2.77 to 2.85 eV, a spread of 3% of r²SCAN's value.", "in r²SCAN": {"form": "The guest lies off the sites, 1.56 Å from the nearest. Empty or shared site: Ta (1.6 Å from the guest). An atom of Ta lies off the sites, 2.35 Å from the guest.", "guest's nearest atoms' distances, Å": {"Ta": [2.35, 2.4, 2.4, 2.51, 2.59]}, "guest's Bader charge, e": -0.97, "guest's Bader volume, Å³": 15.3, "guest's moment, μB": 0.0, "relaxation volume, Å³": 17.0, "atoms around the guest (x y z from it, Å)": "Ta 1.47 1.47 -1.09; Ta -2.32 0.16 0.60; Ta 0.16 -2.32 0.60; Ta 1.17 1.17 1.89; Ta -0.96 -0.96 -2.21; Ta -1.22 2.85 0.52; Ta 2.85 -1.23 0.52; Ta -1.55 1.73 -2.12; Ta 1.74 -1.56 -2.12; Ta -0.90 -0.90 3.11", "strain energy of the fixed cell, eV": 0.08}}}, "compared": {"lowest of these sites": {"r²SCAN": "Ta site", "PBEsol": "Ta site", "RPBE": "Ta site", "optB86b-vdW": "Ta site"}, "each route's highest saddle over the guest on its lowest site, eV": {"as an interstitial": {"r²SCAN": 3.7, "PBEsol": 3.75, "RPBE": 3.56, "optB86b-vdW": 3.66}}}, "run_times": ["r²SCAN relaxation of the perfect supercell, in our DFT code (120 atoms): 214 s on 16 vCPUs (AMD EPYC).", "r²SCAN single points at the full cutoff, on the fine mesh with a search for lower electronic states, and on the coarse mesh, in our DFT code (120 atoms): 1,332 s on 16 vCPUs (Intel Xeon).", "single points in PBEsol, RPBE, optB86b-vdW, in our DFT code (120 atoms): 271 s on 8 vCPUs (AMD EPYC).", "relaxations of a reference crystal or molecule in each functional, in our DFT code, 6 runs (1 to 30 atoms): 5 to 141 s each on 8 vCPUs (AMD EPYC).", "a search for single sites' forms with the learned potential PET-OMat-S 1.0, which only proposes structures (120 atoms): 392 s on 4 vCPUs (AMD EPYC).", "r²SCAN relaxations of one site, in our DFT code (120 atoms): 1,198 s on 8 vCPUs (AMD EPYC 9755).", "r²SCAN single points at the full cutoff, on the fine mesh with a search for lower electronic states, and on the coarse mesh, in our DFT code, 6 runs (120 to 121 atoms): 41 to 46 s each on one H100.", "single points in PBEsol, RPBE, optB86b-vdW, in our DFT code, 2 runs (120 to 121 atoms): 15 to 30 s each on one H100.", "a search for forms and paths with the learned potential PET-OMat-S 1.0, which only proposes structures (121 atoms): 1,447 s on 8 vCPUs (AMD EPYC).", "a stretch of the search for the lowest path, which is many r²SCAN relaxations and elastic bands, in our DFT code (121 atoms): 913 s on one H100."]}